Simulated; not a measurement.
{"material": "amorphous Ta₀.₉Al₀.₁O₂.₄ on Ge", "family": "amorphous insulators on silicon, germanium and other cubic channels", "design": {"channel": "Ge", "host": "Ta", "guest": "Al", "share": 0.1, "nitrogen": 0}, "what": "one periodic stack of amorphous Ta₀.₉Al₀.₁O₂.₄ and Ge(001), with two interfaces", "formula": "Al4Ta32Ge88O102", "method": "A stack is periodic, with two abrupt interfaces on Ge(001), and has no native oxide, interlayer, hydrogen or fixed charge. The insulator has just enough extra anions to take the electrons of the faces' cut bonds. The insulator was melted and quenched between the faces by the learned potential PET-MAD, with every mass set to 25 u, under restraints that keep the channel whole, its back bonds free of anions, the anions apart and the film unpolarised. Then r²SCAN relaxed it for up to about eight steps at one k-point, with the channel's inner planes held, and lined up the two sides by the potentials at their atoms. The insulator's edges are medians over 6 cells of the glass alone, which PET-MAD quenched and r²SCAN relaxed. They are from PBE0 with 1/ε∞ of exact exchange, in one snapshot of PET-MAD's zero-point and 300 K vibrations. The channel's edges are HSE06's at r²SCAN's lattice, with the valence edge raised as spin–orbit coupling raises r²SCAN's. The code is our DFT code, but for the channel's lattice and spin–orbit shift and the glass's ε∞, which are VASP's.", "check_against_measurements": {"summary": "This method failed its check, against internal photoemission from one group on 12 channels and photoemission from seven groups on silicon. Between channels, a change in the insulator's conduction edge over the channel's valence edge was 0.68 eV off (root mean square), where 0.5 was allowed and predicting no change gives 0.70. A change of insulator was 0.69 eV off for electrons, against 0.64, and 0.87 for holes, against 0.92. Without silica, both were about twice as far off as predicting no change. Against internal photoemission, the conduction edges of insulators other than silica lay 0.5 eV too low on silicon, on average, and 0.5 eV too high on germanium. Barriers for holes were 0.7 eV too high on average, and Al₂O₃'s and HfO₂'s on silicon 0.9 to 2.3 eV too high. Nine of the alloy channels weren't compared, SiGe among them. The channel's gap, which the barrier for electrons subtracts, is unchecked, as are the density, the permittivity and the bonds.", "properties": {}}, "caveats": ["The potential feels no long-range field, and it sets where the ions near the interface end up, and so the interface's dipole. Melting eight pairs again in r²SCAN moved their mean barriers by up to 0.7 eV, and the standard errors leave that out.", "A stack has a gap if r²SCAN gives it over 0.3 eV at its one k-point. The others are averaged in, and the mean is unsound if they are the majority.", "By our own rule, a cell is partly crystallised if its cations' strongest Bragg peak is over half a perfect crystal's. Glassy ones have 0.15 to 0.4 of it, and some lie between.", "The hybrid's gaps of these glasses can miss those of real films by about 2 eV either way. Silica's is 9.9 eV against a measured 8.9 (Afanas'ev and Stesmans, 2000)."], "this_stack": {"electron_barrier_ev": 1.503, "hole_barrier_ev": 3.625, "r2scan_gap_at_one_k_point_ev": 0.903}, "mean_of_all_stacks": {"electron_barrier_ev": 1.615, "hole_barrier_ev": 3.513, "percent_with_a_gap": 90.0}, "partly_crystallised": false, "strongest_bragg_peak_of_the_cations": 0.173, "mean_atom_of_the_channel_faces": {"bonds_to_insulator_anions": 2.125, "bonds_to_insulator_cations": 0.0, "bonds_along_the_face": 0.0, "share_with_under_four_bonds": 0.0}, "largest_force_left_ev_angstrom": 0.084, "quench_ps": 14.4, "structure_from_learned_potential": {"lattice_angstrom": [[11.361, 0.0, 0.0], [0.0, 11.361, 0.0], [0.0, 0.0, 31.981]], "sites_fractional": [["Ge", 0.9768, 0.9925, 0.4455], ["Ge", 0.2726, 0.2755, 0.4449], ["Ge", 0.9743, 0.4647, 0.4521], ["Ge", 0.2696, 0.7777, 0.4387], ["Ge", 0.4816, 0.9793, 0.4424], ["Ge", 0.7461, 0.2825, 0.4443], ["Ge", 0.4776, 0.4867, 0.4456], ["Ge", 0.7941, 0.7642, 0.4403], ["Ge", 0.1245, 0.3792, 0.4017], ["Ge", 0.3769, 0.1292, 0.401], ["Ge", 0.1201, 0.8876, 0.3992], ["Ge", 0.3754, 0.6277, 0.3994], ["Ge", 0.6147, 0.3839, 0.3976], ["Ge", 0.8645, 0.1326, 0.4026], ["Ge", 0.632, 0.8707, 0.4022], ["Ge", 0.8922, 0.6161, 0.3976], ["Ge", 0.9998, 0.2506, 0.3575], ["Ge", 0.2516, 0.0063, 0.356], ["Ge", 0.0043, 0.7525, 0.3548], ["Ge", 0.2479, 0.5021, 0.3561], ["Ge", 0.4989, 0.2494, 0.3552], ["Ge", 0.7477, 0.0018, 0.3568], ["Ge", 0.5054, 0.7505, 0.3561], ["Ge", 0.7506, 0.5045, 0.3554], ["Ge", 0.125, 0.125, 0.3108], ["Ge", 0.375, 0.375, 0.3108], ["Ge", 0.125, 0.625, 0.3108], ["Ge", 0.375, 0.875, 0.3108], ["Ge", 0.625, 0.125, 0.3108], ["Ge", 0.875, 0.375, 0.3108], ["Ge", 0.625, 0.625, 0.3108], ["Ge", 0.875, 0.875, 0.3108], ["Ge", 0.0, 0.0, 0.2664], ["Ge", 0.25, 0.25, 0.2664], ["Ge", 0.0, 0.5, 0.2664], ["Ge", 0.25, 0.75, 0.2664], ["Ge", 0.5, 0.0, 0.2664], ["Ge", 0.75, 0.25, 0.2664], ["Ge", 0.5, 0.5, 0.2664], ["Ge", 0.75, 0.75, 0.2664], ["Ge", 0.125, 0.375, 0.222], ["Ge", 0.375, 0.125, 0.222], ["Ge", 0.125, 0.875, 0.222], ["Ge", 0.375, 0.625, 0.222], ["Ge", 0.625, 0.375, 0.222], ["Ge", 0.875, 0.125, 0.222], ["Ge", 0.625, 0.875, 0.222], ["Ge", 0.875, 0.625, 0.222], ["Ge", 0.0, 0.25, 0.1776], ["Ge", 0.25, 0.0, 0.1776], ["Ge", 0.0, 0.75, 0.1776], ["Ge", 0.25, 0.5, 0.1776], ["Ge", 0.5, 0.25, 0.1776], ["Ge", 0.75, 0.0, 0.1776], ["Ge", 0.5, 0.75, 0.1776], ["Ge", 0.75, 0.5, 0.1776], ["Ge", 0.125, 0.125, 0.1332], ["Ge", 0.375, 0.375, 0.1332], ["Ge", 0.125, 0.625, 0.1332], ["Ge", 0.375, 0.875, 0.1332], ["Ge", 0.625, 0.125, 0.1332], ["Ge", 0.875, 0.375, 0.1332], ["Ge", 0.625, 0.625, 0.1332], ["Ge", 0.875, 0.875, 0.1332], ["Ge", 0.0056, 0.9951, 0.0899], ["Ge", 0.2473, 0.2538, 0.0904], ["Ge", 0.9979, 0.5011, 0.0872], ["Ge", 0.2525, 0.7497, 0.0878], ["Ge", 0.5057, 0.9954, 0.0872], ["Ge", 0.7557, 0.2449, 0.0858], ["Ge", 0.5059, 0.4956, 0.0895], ["Ge", 0.7438, 0.7535, 0.0877], ["Ge", 0.1277, 0.3763, 0.0438], ["Ge", 0.3766, 0.1293, 0.0505], ["Ge", 0.1359, 0.8851, 0.0442], ["Ge", 0.3776, 0.6168, 0.0466], ["Ge", 0.6332, 0.3784, 0.043], ["Ge", 0.886, 0.11, 0.0428], ["Ge", 0.6209, 0.8681, 0.0373], ["Ge", 0.8672, 0.6271, 0.0447], ["Ge", 0.0031, 0.2505, 0.0008], ["Ge", 0.2411, 0.0426, 0.0013], ["Ge", 0.0112, 0.7453, 0.0072], ["Ge", 0.289, 0.4631, 0.0024], ["Ge", 0.4925, 0.2546, 0.0054], ["Ge", 0.7958, 0.955, 0.9965], ["Ge", 0.4879, 0.7296, 0.9949], ["Ge", 0.7156, 0.5372, 0.9978], ["Ta", 0.5394, 0.8572, 0.7842], ["Ta", 0.1098, 0.1618, 0.6276], ["O", 0.0145, 0.048, 0.9261], ["Ta", 0.8457, 0.3578, 0.9351], ["Ta", 0.8034, 0.4638, 0.6021], ["O", 0.7469, 0.2436, 0.9182], ["O", 0.313, 0.615, 0.7658], ["O", 0.3315, 0.9759, 0.9664], ["O", 0.0832, 0.6705, 0.7353], ["O", 0.597, 0.9094, 0.7227], ["O", 0.2723, 0.5235, 0.9522], ["O", 0.3373, 0.335, 0.7672], ["O", 0.5523, 0.1757, 0.963], ["O", 0.5515, 0.218, 0.7752], ["O", 0.1237, 0.6002, 0.6546], ["Ta", 0.0962, 0.6703, 0.5213], ["Ta", 0.9979, 0.8935, 0.9143], ["O", 0.0876, 0.1643, 0.7616], ["O", 0.1341, 0.8099, 0.9323], ["O", 0.9492, 0.2224, 0.6431], ["O", 0.1765, 0.3299, 0.6409], ["O", 0.8175, 0.5844, 0.7554], ["O", 0.5302, 0.968, 0.9166], ["O", 0.0258, 0.0627, 0.4913], ["O", 0.301, 0.6456, 0.8775], ["O", 0.268, 0.1123, 0.8962], ["O", 0.5553, 0.1924, 0.8711], ["O", 0.1438, 0.9009, 0.7193], ["O", 0.1009, 0.4139, 0.7418], ["O", 0.7376, 0.0251, 0.5394], ["Ta", 0.9407, 0.6773, 0.7724], ["O", 0.2208, 0.7103, 0.4877], ["O", 0.4012, 0.7565, 0.9495], ["O", 0.5369, 0.5477, 0.4932], ["O", 0.9187, 0.8535, 0.975], ["O", 0.7597, 0.6791, 0.4846], ["O", 0.0411, 0.811, 0.6459], ["Ta", 0.2064, 0.9983, 0.8527], ["Ta", 0.724, 0.1931, 0.5451], ["O", 0.5392, 0.0297, 0.4894], ["Ta", 0.1337, 0.4837, 0.6166], ["O", 0.7754, 0.3863, 0.663], ["O", 0.2253, 0.4853, 0.8203], ["O", 0.4043, 0.8514, 0.7451], ["Al", 0.3931, 0.9005, 0.9252], ["O", 0.0502, 0.8091, 0.5498], ["O", 0.0129, 0.5834, 0.8134], ["O", 0.7652, 0.2319, 0.8189], ["Ta", 0.1895, 0.0556, 0.7392], ["O", 0.1489, 0.3414, 0.8848], ["O", 0.0815, 0.5774, 0.8948], ["Ta", 0.6234, 0.1467, 0.8219], ["O", 0.4147, 0.9688, 0.5612], ["O", 0.889, 0.2877, 0.7334], ["O", 0.1036, 0.2368, 0.5701], ["O", 0.0308, 0.3669, 0.4933], ["Ta", 0.4539, 0.8543, 0.6892], ["O", 0.1373, 0.1089, 0.6817], ["O", 0.5315, 0.4453, 0.6425], ["Ta", 0.0533, 0.2179, 0.516], ["O", 0.4003, 0.2481, 0.6136], ["O", 0.6172, 0.453, 0.7351], ["O", 0.3036, 0.7722, 0.676], ["Ta", 0.3717, 0.383, 0.6453], ["Ta", 0.6754, 0.7527, 0.6245], ["Ta", 0.9746, 0.8715, 0.598], ["O", 0.9937, 0.5941, 0.4866], ["O", 0.0046, 0.0302, 0.6037], ["O", 0.2087, 0.2121, 0.4892], ["Ta", 0.366, 0.619, 0.823], ["O", 0.5255, 0.0052, 0.8081], ["Ta", 0.1257, 0.1885, 0.9082], ["O", 0.3128, 0.8979, 0.8783], ["O", 0.7635, 0.5318, 0.5503], ["O", 0.3712, 0.8782, 0.4596], ["O", 0.4619, 0.2935, 0.6948], ["O", 0.7163, 0.0333, 0.862], ["O", 0.9083, 0.4061, 0.8812], ["O", 0.968, 0.4538, 0.6032], ["Ta", 0.839, 0.218, 0.6856], ["O", 0.8774, 0.7745, 0.814], ["O", 0.8287, 0.4104, 0.4572], ["O", 0.9033, 0.8192, 0.7358], ["Ta", 0.6435, 0.6386, 0.5245], ["O", 0.6225, 0.7077, 0.7675], ["Al", 0.8381, 0.3586, 0.8335], ["Ta", 0.6164, 0.3679, 0.6851], ["O", 0.0832, 0.1281, 0.8563], ["O", 0.1585, 0.157, 0.976], ["O", 0.8285, 0.8093, 0.5926], ["O", 0.7575, 0.8359, 0.6702], ["O", 0.1371, 0.565, 0.5615], ["O", 0.8665, 0.3451, 0.9959], ["O", 0.985, 0.3524, 0.8127], ["Ta", 0.7768, 0.9125, 0.7214], ["O", 0.0718, 0.8997, 0.8604], ["O", 0.7341, 0.9372, 0.7824], ["O", 0.7426, 0.475, 0.822], ["O", 0.8432, 0.055, 0.7024], ["O", 0.3405, 0.109, 0.7302], ["O", 0.5096, 0.5399, 0.8153], ["Ta", 0.198, 0.651, 0.9264], ["O", 0.0037, 0.2781, 0.9442], ["O", 0.7629, 0.6012, 0.6315], ["O", 0.3759, 0.3812, 0.4649], ["O", 0.0969, 0.6411, 0.9803], ["Ta", 0.6561, 0.5506, 0.7811], ["Al", 0.0182, 0.2998, 0.7628], ["Ta", 0.1438, 0.7571, 0.6904], ["O", 0.8933, 0.8693, 0.4633], ["O", 0.2327, 0.9987, 0.7952], ["Ta", 0.5815, 0.9541, 0.5421], ["O", 0.7528, 0.0201, 0.9496], ["O", 0.6082, 0.6393, 0.9796], ["O", 0.6692, 0.2074, 0.6855], ["Ta", 0.2536, 0.463, 0.7498], ["O", 0.546, 0.7375, 0.6647], ["O", 0.2492, 0.081, 0.6079], ["Ta", 0.417, 0.0785, 0.6047], ["Ta", 0.082, 0.4625, 0.8501], ["O", 0.568, 0.1247, 0.5746], ["O", 0.421, 0.7687, 0.8163], ["O", 0.7268, 0.3166, 0.5865], ["Ta", 0.6287, 0.0965, 0.9186], ["O", 0.8836, 0.2108, 0.5334], ["O", 0.7586, 0.4964, 0.9466], ["O", 0.6733, 0.2497, 0.4931], ["O", 0.308, 0.4651, 0.6944], ["O", 0.443, 0.991, 0.6547], ["Al", 0.428, 0.2285, 0.7442], ["O", 0.6294, 0.8021, 0.8405], ["O", 0.6127, 0.8871, 0.5976], ["O", 0.3044, 0.4892, 0.6073], ["Ta", 0.7668, 0.8783, 0.8413], ["O", 0.5962, 0.6615, 0.5805], ["O", 0.8507, 0.8458, 0.8923], ["O", 0.3892, 0.3544, 0.9842], ["O", 0.5932, 0.8023, 0.5173]]}, "structure_after_r2scan": {"lattice_angstrom": [[11.361, 0.0, 0.0], [0.0, 11.361, 0.0], [0.0, 0.0, 31.981]], "sites_fractional": [["Ge", 0.977, 0.9877, 0.4443], ["Ge", 0.2729, 0.2706, 0.4442], ["Ge", 0.9734, 0.462, 0.4474], ["Ge", 0.2723, 0.773, 0.4381], ["Ge", 0.4811, 0.9766, 0.4411], ["Ge", 0.749, 0.278, 0.4424], ["Ge", 0.4759, 0.4812, 0.4437], ["Ge", 0.7911, 0.7631, 0.4399], ["Ge", 0.1257, 0.3742, 0.4012], ["Ge", 0.3769, 0.1262, 0.4007], ["Ge", 0.1206, 0.8813, 0.3999], ["Ge", 0.3761, 0.6246, 0.3986], ["Ge", 0.6148, 0.3787, 0.3972], ["Ge", 0.8672, 0.1293, 0.402], ["Ge", 0.6306, 0.8689, 0.402], ["Ge", 0.8888, 0.616, 0.3975], ["Ge", 0.9998, 0.2489, 0.3564], ["Ge", 0.2501, 0.0033, 0.3557], ["Ge", 0.0025, 0.7504, 0.3544], ["Ge", 0.247, 0.5, 0.3554], ["Ge", 0.4973, 0.2475, 0.3542], ["Ge", 0.7471, 0.0005, 0.3562], ["Ge", 0.5046, 0.7495, 0.3553], ["Ge", 0.7491, 0.5033, 0.3549], ["Ge", 0.125, 0.125, 0.3108], ["Ge", 0.375, 0.375, 0.3108], ["Ge", 0.125, 0.625, 0.3108], ["Ge", 0.375, 0.875, 0.3108], ["Ge", 0.625, 0.125, 0.3108], ["Ge", 0.875, 0.375, 0.3108], ["Ge", 0.625, 0.625, 0.3108], ["Ge", 0.875, 0.875, 0.3108], ["Ge", 0.0, 0.0, 0.2664], ["Ge", 0.25, 0.25, 0.2664], ["Ge", 0.0, 0.5, 0.2664], ["Ge", 0.25, 0.75, 0.2664], ["Ge", 0.5, 0.0, 0.2664], ["Ge", 0.75, 0.25, 0.2664], ["Ge", 0.5, 0.5, 0.2664], ["Ge", 0.75, 0.75, 0.2664], ["Ge", 0.125, 0.375, 0.222], ["Ge", 0.375, 0.125, 0.222], ["Ge", 0.125, 0.875, 0.222], ["Ge", 0.375, 0.625, 0.222], ["Ge", 0.625, 0.375, 0.222], ["Ge", 0.875, 0.125, 0.222], ["Ge", 0.625, 0.875, 0.222], ["Ge", 0.875, 0.625, 0.222], ["Ge", 0.0, 0.25, 0.1776], ["Ge", 0.25, 0.0, 0.1776], ["Ge", 0.0, 0.75, 0.1776], ["Ge", 0.25, 0.5, 0.1776], ["Ge", 0.5, 0.25, 0.1776], ["Ge", 0.75, 0.0, 0.1776], ["Ge", 0.5, 0.75, 0.1776], ["Ge", 0.75, 0.5, 0.1776], ["Ge", 0.125, 0.125, 0.1332], ["Ge", 0.375, 0.375, 0.1332], ["Ge", 0.125, 0.625, 0.1332], ["Ge", 0.375, 0.875, 0.1332], ["Ge", 0.625, 0.125, 0.1332], ["Ge", 0.875, 0.375, 0.1332], ["Ge", 0.625, 0.625, 0.1332], ["Ge", 0.875, 0.875, 0.1332], ["Ge", 0.0045, 0.9949, 0.0903], ["Ge", 0.2478, 0.253, 0.0905], ["Ge", 0.9987, 0.4998, 0.0877], ["Ge", 0.2518, 0.7502, 0.0882], ["Ge", 0.5046, 0.9966, 0.0876], ["Ge", 0.7565, 0.2445, 0.086], ["Ge", 0.5052, 0.4963, 0.0894], ["Ge", 0.744, 0.7521, 0.0886], ["Ge", 0.1277, 0.3758, 0.0436], ["Ge", 0.3741, 0.1271, 0.0493], ["Ge", 0.1326, 0.8829, 0.0443], ["Ge", 0.3787, 0.6213, 0.0462], ["Ge", 0.6327, 0.3762, 0.043], ["Ge", 0.8878, 0.1113, 0.0423], ["Ge", 0.6219, 0.8683, 0.0384], ["Ge", 0.8658, 0.6243, 0.0456], ["Ge", 0.0098, 0.2458, 0.0004], ["Ge", 0.2362, 0.0371, 0.0016], ["Ge", 0.0041, 0.7452, 0.0083], ["Ge", 0.2875, 0.4679, 0.0037], ["Ge", 0.4877, 0.2582, 0.006], ["Ge", 0.7921, 0.9581, 0.998], ["Ge", 0.4964, 0.7299, 0.9954], ["Ge", 0.7182, 0.5334, 0.9989], ["Ta", 0.5325, 0.8509, 0.7837], ["Ta", 0.1052, 0.155, 0.625], ["O", 0.005, 0.0459, 0.9254], ["Ta", 0.8449, 0.3532, 0.9358], ["Ta", 0.797, 0.4554, 0.6014], ["O", 0.7429, 0.2409, 0.9188], ["O", 0.3056, 0.6101, 0.7664], ["O", 0.3151, 0.9645, 0.9649], ["O", 0.0749, 0.6627, 0.7332], ["O", 0.5904, 0.9009, 0.7227], ["O", 0.2623, 0.5243, 0.9529], ["O", 0.3276, 0.329, 0.7676], ["O", 0.5452, 0.1794, 0.9627], ["O", 0.5427, 0.2115, 0.7762], ["O", 0.1205, 0.5916, 0.6522], ["Ta", 0.1018, 0.6591, 0.5193], ["Ta", 0.9879, 0.8902, 0.9154], ["O", 0.082, 0.1576, 0.7592], ["O", 0.1236, 0.8038, 0.9321], ["O", 0.9436, 0.2115, 0.6419], ["O", 0.1717, 0.3225, 0.641], ["O", 0.81, 0.579, 0.7556], ["O", 0.5203, 0.9737, 0.9165], ["O", 0.0253, 0.0592, 0.4903], ["O", 0.2857, 0.642, 0.8774], ["O", 0.2602, 0.1055, 0.8955], ["O", 0.5509, 0.1902, 0.8705], ["O", 0.139, 0.8921, 0.7176], ["O", 0.0933, 0.4076, 0.7413], ["O", 0.7318, 0.0179, 0.5403], ["Ta", 0.9333, 0.6716, 0.7717], ["O", 0.2282, 0.7023, 0.4871], ["O", 0.4178, 0.7576, 0.9491], ["O", 0.5359, 0.5427, 0.4913], ["O", 0.9121, 0.855, 0.976], ["O", 0.7607, 0.6781, 0.4852], ["O", 0.042, 0.8071, 0.6431], ["Ta", 0.1981, 0.9902, 0.852], ["Ta", 0.7258, 0.1862, 0.544], ["O", 0.5373, 0.0257, 0.4889], ["Ta", 0.1299, 0.4739, 0.6143], ["O", 0.7702, 0.3776, 0.6629], ["O", 0.2173, 0.4797, 0.8199], ["O", 0.3977, 0.8442, 0.7445], ["Al", 0.3892, 0.8959, 0.9249], ["O", 0.0458, 0.7938, 0.5482], ["O", 0.0067, 0.5772, 0.8123], ["O", 0.76, 0.2241, 0.8182], ["Ta", 0.1838, 0.0479, 0.7373], ["O", 0.1458, 0.3336, 0.8817], ["O", 0.066, 0.5656, 0.8946], ["Ta", 0.6179, 0.1395, 0.822], ["O", 0.4099, 0.9582, 0.5607], ["O", 0.8828, 0.2788, 0.7324], ["O", 0.1009, 0.2412, 0.5697], ["O", 0.0227, 0.3526, 0.4888], ["Ta", 0.4471, 0.8459, 0.6883], ["O", 0.1372, 0.1007, 0.6792], ["O", 0.5268, 0.4372, 0.6429], ["Ta", 0.0556, 0.2127, 0.5146], ["O", 0.3961, 0.2392, 0.6162], ["O", 0.6114, 0.4471, 0.7359], ["O", 0.2988, 0.7618, 0.6754], ["Ta", 0.3662, 0.3765, 0.6461], ["Ta", 0.6705, 0.7461, 0.6236], ["Ta", 0.973, 0.8649, 0.5951], ["O", 0.9996, 0.5857, 0.4846], ["O", 0.0047, 0.0242, 0.5999], ["O", 0.2119, 0.2088, 0.4899], ["Ta", 0.3575, 0.6143, 0.8235], ["O", 0.5177, 0.9981, 0.8079], ["Ta", 0.1186, 0.1827, 0.9065], ["O", 0.3063, 0.8919, 0.8779], ["O", 0.7588, 0.5227, 0.5496], ["O", 0.3703, 0.877, 0.4588], ["O", 0.4558, 0.289, 0.6963], ["O", 0.7092, 0.0278, 0.8622], ["O", 0.9051, 0.3967, 0.8802], ["O", 0.9618, 0.4494, 0.6032], ["Ta", 0.8325, 0.2113, 0.6843], ["O", 0.8701, 0.7676, 0.8138], ["O", 0.8265, 0.4098, 0.4537], ["O", 0.8967, 0.8149, 0.736], ["Ta", 0.6417, 0.6323, 0.5227], ["O", 0.6166, 0.7017, 0.7684], ["Al", 0.8312, 0.3507, 0.8335], ["Ta", 0.6108, 0.3609, 0.6856], ["O", 0.0749, 0.1215, 0.855], ["O", 0.1517, 0.1516, 0.976], ["O", 0.8255, 0.8045, 0.5941], ["O", 0.7504, 0.8255, 0.671], ["O", 0.1386, 0.5495, 0.559], ["O", 0.8666, 0.335, 0.9955], ["O", 0.9769, 0.345, 0.8113], ["Ta", 0.7698, 0.9066, 0.7209], ["O", 0.0633, 0.8947, 0.8611], ["O", 0.7268, 0.932, 0.7824], ["O", 0.7361, 0.468, 0.8225], ["O", 0.8362, 0.0478, 0.7014], ["O", 0.3353, 0.1019, 0.7312], ["O", 0.5014, 0.5345, 0.816], ["Ta", 0.1799, 0.6426, 0.9256], ["O", 0.0071, 0.2799, 0.9438], ["O", 0.7542, 0.5909, 0.6311], ["O", 0.3725, 0.3795, 0.464], ["O", 0.0816, 0.6377, 0.9796], ["Ta", 0.6483, 0.544, 0.7821], ["Al", 0.0114, 0.2922, 0.7615], ["Ta", 0.1381, 0.7484, 0.6883], ["O", 0.8882, 0.8696, 0.4629], ["O", 0.2204, 0.989, 0.7942], ["Ta", 0.5748, 0.9475, 0.541], ["O", 0.7436, 0.0179, 0.9507], ["O", 0.6105, 0.6326, 0.9806], ["O", 0.6623, 0.2004, 0.686], ["Ta", 0.2453, 0.4579, 0.7502], ["O", 0.5402, 0.7307, 0.6636], ["O", 0.2442, 0.0769, 0.6046], ["Ta", 0.4131, 0.0708, 0.6036], ["Ta", 0.0726, 0.454, 0.8489], ["O", 0.5605, 0.1168, 0.5748], ["O", 0.4145, 0.7631, 0.8165], ["O", 0.7207, 0.3074, 0.5867], ["Ta", 0.6225, 0.0981, 0.9194], ["O", 0.884, 0.2019, 0.535], ["O", 0.7656, 0.4949, 0.9477], ["O", 0.6788, 0.2425, 0.4918], ["O", 0.3022, 0.4599, 0.6951], ["O", 0.4353, 0.9826, 0.6541], ["Al", 0.4199, 0.2238, 0.745], ["O", 0.623, 0.7973, 0.8413], ["O", 0.6084, 0.88, 0.5974], ["O", 0.3022, 0.4816, 0.6078], ["Ta", 0.7601, 0.8732, 0.8412], ["O", 0.5952, 0.6558, 0.579], ["O", 0.8428, 0.8418, 0.8927], ["O", 0.3851, 0.3583, 0.9847], ["O", 0.5879, 0.7963, 0.5165]]}, "definitions": "The barrier for holes is the channel's valence edge less the insulator's, and that for electrons is the insulator's conduction edge less the channel's. By our own rule, the glass's valence edge passes over one filled level for every 20 anions, which in oxides usually puts it 0.2 to 0.7 eV under the highest, and with nitrogen can put it further. Its conduction edge passes over up to as many empty levels that are spread over fewer than ten atoms.", "run_times": ["r²SCAN and HSE06 on the channel's crystal in our DFT code (8 atoms): 44 s on 16 vCPUs (Intel Xeon).", "melt, quench and vibrations of the glass with PET-MAD, 6 runs (102 atoms): 797 to 1,451 s each on 4 vCPUs (AMD EPYC, Intel Xeon).", "r²SCAN relaxation of the glass in our DFT code, 6 runs (102 atoms): 92 to 294 s each on 16 vCPUs (AMD EPYC).", "levels of the glass in our DFT code, once with HSE06 and twice with dielectric-dependent PBE0, 6 runs (102 atoms): 207 to 438 s each on 16 vCPUs (AMD EPYC, Intel Xeon).", "melt and quench of the insulator on the channel with PET-MAD, 10 runs (226 atoms): 741 to 2,084 s each on 16 vCPUs (AMD EPYC, Intel Xeon).", "r²SCAN relaxation of the stack in our DFT code, 10 runs (226 atoms): 244 to 686 s each on 16 vCPUs (AMD EPYC, Intel Xeon)."]}